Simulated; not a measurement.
{"formula": "C2H8Li2N8O8", "space_group": "C2/c", "property": "effective masses", "method": {"name": "r²SCAN+rVV10 without spin–orbit coupling or phonons, as the bare bands' conductivity masses, averaged over each edge's carriers at 300 K", "program": "The DFT code and BoltzTraP2 26.3.1"}, "notes": ["A carrier's mass is the harmonic mean over directions.", "The distance to the next band is the least at one k-point, among the states within 0.1 eV of the edge.", "A density-of-states mass gives the effective density of states at 300 K, and can lie under the conductivity mass where a band isn't parabolic.", "Values are capped at 50 mₑ. A heavier mass is only rough, and the interpolation's noise can make it far too light.", "Coordinates of k are in the reciprocal axes of the conventional cell.", "The remaining notes are on the crystal's structure and ground state.", "The gap in r²SCAN+rVV10 is typically 20 to 30% too narrow, by our tests."], "caution": "Some of these results are doubtful; see the notes after them.", "structure": {"cell": {"a": 6.087, "b": 14.626, "c": 11.229, "beta": 101.27}, "sites": [["Li", "8f", 0.0833, 0.0284, 0.1339], ["C", "8f", 0.16, 0.2395, 0.188], ["O", "8f", 0.0934, 0.0892, 0.5404], ["O", "8f", 0.1047, 0.2999, 0.5497], ["O", "8f", 0.1148, 0.4017, 0.8943], ["O", "8f", 0.2241, 0.0097, 0.8147], ["N", "8f", 0.0615, 0.3196, 0.9048], ["N", "8f", 0.0764, 0.1597, 0.216], ["N", "8f", 0.0807, 0.321, 0.2208], ["N", "8f", 0.1672, 0.2483, 0.8711], ["H", "8f", 0.0079, 0.1372, 0.5708], ["H", "8f", 0.1463, 0.4722, 0.6515], ["H", "8f", 0.2186, 0.1215, 0.5169], ["H", "8f", 0.2141, 0.4285, 0.1883]], "relaxed_in": "r²SCAN+rVV10", "starting_structure": "a measured one from the Crystallography Open Database"}, "values": {"electron_mass_mₑ": 21, "electron_masses_by_direction_mₑ": {"at 5° from the normal to the ab plane": 10, "at 5° from a": 22, "along b": "over 50"}, "electron_density_of_states_mass_mₑ": 15, "effective_density_of_conduction_states_at_300_K_per_cm3": 1.5e+21, "conduction_bottom_at": "Γ", "distance_to_the_next_conduction_band_eV": 0.0, "hole_mass_mₑ": 1.3, "hole_masses_by_direction_mₑ": {"at 4° from [10−1]": 0.52, "at 30° from the normal to the bc plane": 2.3, "along b": "over 50"}, "hole_density_of_states_mass_mₑ": 3.4, "effective_density_of_valence_states_at_300_K_per_cm3": 1.6e+20, "valence_top_at": "zone-boundary point k = (0.5, 0.5, −0.5)", "distance_to_the_next_valence_band_eV": 0.18}, "ground_state": {"method": "r²SCAN+rVV10", "program": "dft", "energy_above_hull_meV_per_atom": 416, "magnetic_order": "none"}, "notes_on_the_results": {"notes": ["Electrons, whose edge lies at Γ: 10.1 mₑ at 5° from the normal to the ab plane, 22.0 at 5° from a and 590 along b, with a harmonic mean of 20.5. Their density-of-states mass, with all bands and valleys, is 15.1 mₑ. At the edge's own wavevector, the next band lies 0.12 eV higher. Among the states within 0.1 eV of the edge, that vertical distance falls to zero.", "Holes, whose edge lies at the zone-boundary point k = (0.5, 0.5, −0.5): 0.52 mₑ at 4° from [10−1], 2.30 at 30° from the normal to the bc plane and over 1700 along b, with a harmonic mean of 1.27. Their density-of-states mass, with all bands and valleys, is 3.38 mₑ. At the edge's own wavevector, the next band lies 0.31 eV lower. Among the states within 0.1 eV of the edge, that vertical distance falls to about 0.18 eV."], "on_the_method": {"known_error": "We have no test on bands as narrow as its electrons', whose masses depend strongly on the functional, and whose real carriers often hop as small polarons, while in our tests the holes' masses of nine semiconductors were 13% off HSE06's."}}, "run_times": {"this_property": ["r²SCAN+rVV10 single point with band energies, 6 runs (56 atoms, 24 k-points): from 8 s (bands at 1 k-point) to 65 s (bands at 320 k-points) on 16 vCPUs (AMD EPYC), summing to 3.8 min.", "BoltzTraP2, band interpolation and Boltzmann transport (56 atoms, 6 bands, 516 irreducible k-points): 7 s on 4 vCPUs (AMD EPYC).", "Together these used 62 vCPU-minutes."]}}